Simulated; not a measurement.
{"formula": "ScNbGe", "space_group": "P4/nmm", "property": "a calculation that gave no result", "of": {"calculation": "magnetocrystalline anisotropy", "settings": {"functional": "r2SCAN", "self-consistent": false}}, "method": {"name": "magnetocrystalline anisotropy, for the crystal as relaxed in r²SCAN", "program": "dft"}, "notes": ["The remaining notes are on the crystal's structure and ground state.", "r²SCAN can give a metal moments that are too large, or that the real one lacks, and can choose the wrong order."], "structure": {"origin_choice": 2, "cell": {"a": 3.91, "c": 7.463}, "sites": [["Sc", "2c", 0.25, 0.25, 0.3537], ["Nb", "2a", 0.75, 0.25, 0], ["Ge", "2c", 0.25, 0.25, 0.7371]], "relaxed_in": "r²SCAN", "starting_structure": "a calculated one from the Open Quantum Materials Database"}, "ground_state": {"method": "r²SCAN", "program": "dft", "energy_above_hull_meV_per_atom": 0, "magnetic_order": "ferromagnetic"}, "notes_on_the_results": {"notes": ["The anisotropy is not settled, since the spins' response to spin–orbit coupling could not be solved."]}, "run_times": {"this_calculation": ["r²SCAN single point with force-theorem magnetic anisotropy, stopped by an error (6 atoms, 432 k-points, spin-polarised): 22 s on 16 vCPUs (AMD EPYC)."]}}